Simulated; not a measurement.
{"formula": "SnTa2Te4", "space_group": "P2_1/c", "property": "electric field gradients and quadrupole couplings", "method": {"name": "r²SCAN+rVV10", "program": "dft", "known_error": "In our tests on 74 crystals, 83 quadrupole couplings of various elements lay typically 10% from the measured ones, and within 25% four times in five, though small ones can be far off."}, "notes": ["The gradients are for atoms at rest. Vzz is the tensor's principal value of largest size. A coupling is the size of eQVzz/h, for the isotope's tabulated quadrupole moment Q (Stone, IAEA, INDC(NDS)-0833, 2021). A site's number counts its element's sites in the structure's order.", "Spin–orbit coupling is left out, which can move the gradients at and beside Sn, Ta and Te. In our tests it moved some heavy elements' by next to nothing, and Bi's in Bi₂Se₃ by over half.", "At Sn, Te1, Te2, Te3 and Te4, a coarser mesh of k-points may change the gradient by up to a quarter, or by 0.04 × 10²¹ V/m² where it is small."], "caution": "The crystal's structure or ground state is in some doubt; see the notes after the results.", "structure": {"cell": {"a": 6.733, "b": 8.1, "c": 15.174, "beta": 108.85}, "sites": [["Sn", "4e", 0.2503, 0.1255, 0.251], ["Ta", "4e", 0.1422, 0.0277, 0.7497], ["Ta", "4e", 0.358, 0.7214, 0.75], ["Te", "4e", 0.0467, 0.2487, 0.8821], ["Te", "4e", 0.1439, 0.752, 0.8815], ["Te", "4e", 0.3557, -0.0012, 0.6179], ["Te", "4e", 0.4518, 0.4983, 0.6189]], "relaxed_in": "r²SCAN+rVV10", "starting_structure": "a guess, made by putting other elements into another crystal's structure, and relaxing or resizing it with learned potentials"}, "values": {"sites": {"Sn": {"Vzz_1e21_V_per_m2": -35.7, "asymmetry": 0.73}, "Ta1": {"Vzz_1e21_V_per_m2": -23.3, "asymmetry": 0.36, "Vzz_axis": "towards a neighbouring Ta", "isotope": "181Ta", "quadrupole_coupling_size_MHz": 1785, "highest_NQR_line_MHz": 377}, "Ta2": {"Vzz_1e21_V_per_m2": -23.5, "asymmetry": 0.39, "Vzz_axis": "towards a neighbouring Ta", "isotope": "181Ta", "quadrupole_coupling_size_MHz": 1805, "highest_NQR_line_MHz": 381}, "Te1": {"Vzz_1e21_V_per_m2": -18.3, "asymmetry": 0.38}, "Te2": {"Vzz_1e21_V_per_m2": -18.2, "asymmetry": 0.36}, "Te3": {"Vzz_1e21_V_per_m2": -18.3, "asymmetry": 0.39}, "Te4": {"Vzz_1e21_V_per_m2": -18.3, "asymmetry": 0.38}}}, "ground_state": {"method": "r²SCAN+rVV10", "program": "dft", "energy_above_hull_meV_per_atom": 0, "magnetic_order": "none"}, "notes_on_the_results": {"notes": ["By Löwdin's projections, Ta1's d orbitals hold 4.18 electrons, and dxy + dx²−y² − (dxz + dyz)/2 − dz² is −0.26, with z along the axis of Vzz; Ta2's d orbitals hold 4.18 electrons, and dxy + dx²−y² − (dxz + dyz)/2 − dz² is −0.26, with z along the axis of Vzz. These counts move charge from anions to cations, so they compare only between sites with like neighbours, and to about 0.03 electron. A positive imbalance makes Vzz more positive, but uneven p orbitals, which aren't counted, often outweigh it.", "The remaining notes are on the crystal's structure and ground state.", "The ground state's bands, in r²SCAN+rVV10, touch or overlap only slightly, and that functional can close a real gap."]}, "run_times": {"this_property": ["r²SCAN+rVV10 single point with electric field gradients, 2 runs (28 atoms): 31 s (72 k-points) and 62 s (140 k-points) on 16 vCPUs (AMD EPYC).", "r²SCAN+rVV10 single point (28 atoms, 120 k-points): 98 s on 16 vCPUs (AMD EPYC).", "Together these used 51 vCPU-minutes."]}}